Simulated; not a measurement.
{"series": "added F (1/2 for each (1×1) cell), on bare bcc (100) faces of the class: metal", "what_changes": "the material, and with it the slab's cell and thickness", "about": "These values are gathered from the members' own records, and the series may have further members that aren't given here. A pair of members is compared in the methods that have both. The methods disagree on it if two put it in opposite orders, each by more than any stated margin, and it's otherwise too close to tell if one is within that margin. Signs are counted likewise. A percentage is null where the mean size is within the margin. Agreement between methods doesn't show that they're right.", "quantities": [{"quantity": "the mean energy of 1/2 F₂(g) → F(surface), in eV", "methods_and_checks": ["r²SCAN+rVV10, on the lowest structures that a search on learned potentials and DFT's relaxations found. A mean or a change counts from the starting surface. RPBE and rev-vdW-DF2 are single points on the r²SCAN+rVV10 structures and lattice, and of those only rev-vdW-DF2 has dispersion. The cell keeps the untreated lattice, so a modified layer can be strained. Energies have no zero-point, thermal or spin–orbit terms, and none is a barrier. Against measurements, r²SCAN+rVV10 overbound atoms on metals by a mean 12% of their bonds (28% for halogens), where RPBE erred by 5%, and its shifts of levels were off by 38%. Both missed our marks."], "members": [{"member": "bare Mo(100), at 5.1 per nm²", "note": "The added atoms lie on the surface, and break none of its back bonds. Its own record lists a doubt.", "r²SCAN+rVV10": -4.59, "RPBE": -4.0, "rev-vdW-DF2": -4.34}, {"member": "bare Nb(100), at 4.6 per nm²", "note": "The added atoms lie on the surface, and break none of its back bonds. Its own record lists a doubt.", "r²SCAN+rVV10": -5.2, "RPBE": -4.63, "rev-vdW-DF2": -4.89}, {"member": "bare W(100), at 5.0 per nm²", "note": "The added atoms lie on the surface, and break none of its back bonds. These changes count from a shifted, turned or mirrored copy of the starting surface, which is nearer to this structure. Its own record lists a doubt.", "r²SCAN+rVV10": -4.79, "RPBE": -4.31, "rev-vdW-DF2": -4.5}], "agreement": {"margin": 0.03, "all methods": {"on_each_member's_sign": {"agree": 3, "disagree": 0}, "on_each_pair's_order": {"agree": 3, "disagree": 0}}, "RPBE against r²SCAN+rVV10": {"on_each_member's_sign": {"agree": 3, "disagree": 0}, "on_each_pair's_order": {"agree": 3, "disagree": 0}, "mean_difference": 0.547, "mean_absolute_difference_as_percent_of_the_mean_size": 11.2, "mean_absolute_difference_in_changes_between_members_as_percent_of_their_mean_size": 18.0}, "rev-vdW-DF2 against r²SCAN+rVV10": {"on_each_member's_sign": {"agree": 3, "disagree": 0}, "on_each_pair's_order": {"agree": 3, "disagree": 0}, "mean_difference": 0.283, "mean_absolute_difference_as_percent_of_the_mean_size": 5.8, "mean_absolute_difference_in_changes_between_members_as_percent_of_their_mean_size": 9.8}}}, {"quantity": "the change of the work function, in eV", "methods_and_checks": ["r²SCAN+rVV10, on the lowest structures that a search on learned potentials and DFT's relaxations found. A mean or a change counts from the starting surface. RPBE and rev-vdW-DF2 are single points on the r²SCAN+rVV10 structures and lattice, and of those only rev-vdW-DF2 has dispersion. The cell keeps the untreated lattice, so a modified layer can be strained. Energies have no zero-point, thermal or spin–orbit terms, and none is a barrier. Against measurements, r²SCAN+rVV10 overbound atoms on metals by a mean 12% of their bonds (28% for halogens), where RPBE erred by 5%, and its shifts of levels were off by 38%. Both missed our marks."], "members": [{"member": "bare Mo(100), at 5.1 per nm²", "note": "Its own record lists a doubt.", "r²SCAN+rVV10": 0.54, "RPBE": 0.56, "rev-vdW-DF2": 0.55}, {"member": "bare Nb(100), at 4.6 per nm²", "note": "Its own record lists a doubt.", "r²SCAN+rVV10": 0.45, "RPBE": 0.51, "rev-vdW-DF2": 0.49}, {"member": "bare W(100), at 5.0 per nm²", "note": "Its own record lists a doubt.", "r²SCAN+rVV10": 1.08, "RPBE": 1.07, "rev-vdW-DF2": 1.08}], "agreement": {"margin": 0.03, "all methods": {"on_each_member's_sign": {"agree": 3, "disagree": 0}, "on_each_pair's_order": {"agree": 3, "disagree": 0}}, "RPBE against r²SCAN+rVV10": {"on_each_member's_sign": {"agree": 3, "disagree": 0}, "on_each_pair's_order": {"agree": 3, "disagree": 0}, "mean_difference": 0.0233, "mean_absolute_difference_as_percent_of_the_mean_size": 4.3, "mean_absolute_difference_in_changes_between_members_as_percent_of_their_mean_size": 11.1}, "rev-vdW-DF2 against r²SCAN+rVV10": {"on_each_member's_sign": {"agree": 3, "disagree": 0}, "on_each_pair's_order": {"agree": 3, "disagree": 0}, "mean_difference": 0.0167, "mean_absolute_difference_as_percent_of_the_mean_size": 2.4, "mean_absolute_difference_in_changes_between_members_as_percent_of_their_mean_size": 6.3}}}]}